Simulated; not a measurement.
{"material": "amorphous Er₀.₇Al₀.₃O₀.₉₁N₀.₃₉ on monolayer WSe₂", "family": "amorphous insulators on monolayer channels", "design": {"channel": "WSe2", "host": "Er", "guest": "Al", "share": 0.3, "nitrogen": 0.3}, "what": "one cell of amorphous Er₀.₇Al₀.₃O₀.₉₁N₀.₃₉", "formula": "Al14Er32N18O42", "method": "Quenched from the melt with the learned potential PET-MAD, which also gave the vibrations, and relaxed with its cell in r²SCAN (our DFT code). The gap with vibrations is from one snapshot, so its difference from the gap at rest is noisy. A gap is at Γ. It passes over one filled level for every 20 anions, and up to as many empty ones that are spread over fewer than ten atoms. The optical permittivity is from r²SCAN in VASP.", "check_against_measurements": {"summary": "This method failed its check, against 20 barriers for holes by photoemission on MoS₂ and WS₂ of one or more layers. A change of insulator was 1.31 eV off (root mean square), where 0.5 was allowed and predicting no change gives 1.28. The values were 1.0 eV off, and the worst, one each of TiO₂ and ZnO, 2.5 eV. Three changes of channel on silica were 0.95 eV off, against 0.57. Six conduction edges by internal photoemission were from 0.4 eV too low to 1.4 eV too high. These figures are from before hydrogen was tethered to the anions in the melt. The channel's gap, which the barrier for electrons subtracts, is unchecked, as are the density, the permittivity and the bonds.", "properties": {}}, "known_limit": "Where our DFT code holds a lanthanide's 4f shell in the core, it uses pslibrary's PAW files with an added f projector. That projector was set by agreement with VASP, so a repeat in VASP isn't wholly independent.", "caveats": ["The learned potential treated Er as Y. DFT has Er with its 4f shell in the core, so the edges leave out any 4f levels.", "By our own rule, a cell is partly crystallised if its cations' strongest Bragg peak is over half a perfect crystal's. Glassy ones have 0.15 to 0.4 of it, and some lie between.", "The hybrid's gaps of these glasses can miss those of real films by about 2 eV either way. Silica's is 9.9 eV against a measured 8.9 (Afanas'ev and Stesmans, 2000)."], "quench_ps": 13.8, "partly_crystallised": false, "density_g_cm3": 7.569, "optical_permittivity_zz": 4.181, "gap_ev": {"r2scan": 2.791, "hse06": 3.571, "dielectric_dependent_pbe0": 4.207, "dielectric_dependent_pbe0_with_vibrations": 4.136}, "cations": {"Al": {"anions_around": 4.0, "median_bond_angstrom": 1.809}, "Er": {"anions_around": 6.062, "median_bond_angstrom": 2.299}}, "largest_force_left_ev_angstrom": 0.027, "structure_from_learned_potential": {"lattice_angstrom": [[11.483, 0.0, 0.0], [0.0, 11.483, 0.0], [0.0, 0.0, 11.483]], "sites_fractional": [["O", 0.0601, 0.6455, 0.2447], ["Er", 0.1311, 0.7673, 0.3957], ["O", 0.846, 0.606, 0.7061], ["Er", 0.6917, 0.6242, 0.5801], ["O", 0.8222, 0.4507, 0.2084], ["O", 0.0891, 0.6475, 0.7585], ["Al", 0.7633, 0.0504, 0.0348], ["Er", 0.602, 0.1377, 0.2839], ["Er", 0.7588, 0.452, 0.0269], ["Al", 0.691, 0.8522, 0.6693], ["Al", 0.006, 0.9846, 0.9182], ["Al", 0.7386, 0.4038, 0.435], ["Er", 0.4627, 0.6139, 0.0773], ["N", 0.3832, 0.2241, 0.8685], ["O", 0.0927, 0.097, 0.8504], ["O", 0.7172, 0.4227, 0.5886], ["Er", 0.9744, 0.5075, 0.3583], ["N", 0.298, 0.0184, 0.6808], ["O", 0.017, 0.8798, 0.286], ["Er", 0.2608, 0.3951, 0.9141], ["O", 0.11, 0.705, 0.0206], ["O", 0.875, 0.3389, 0.4324], ["Er", 0.7346, 0.0758, 0.7822], ["Al", 0.1657, 0.3, 0.6348], ["O", 0.8038, 0.9053, 0.0724], ["O", 0.2669, 0.9014, 0.3404], ["N", 0.3475, 0.5793, 0.9183], ["Er", 0.0017, 0.5636, 0.9085], ["O", 0.0265, 0.6492, 0.5144], ["Er", 0.4315, 0.8803, 0.7062], ["Er", 0.232, 0.7303, 0.8693], ["Er", 0.6854, 0.3724, 0.7687], ["O", 0.5833, 0.9464, 0.2094], ["Er", 0.5381, 0.2169, 0.9884], ["O", 0.5738, 0.1995, 0.6623], ["O", 0.0591, 0.9503, 0.056], ["N", 0.3262, 0.2782, 0.5846], ["O", 0.3949, 0.4333, 0.3345], ["Al", 0.3682, 0.5913, 0.3215], ["Er", 0.8917, 0.2577, 0.238], ["Er", 0.2756, 0.071, 0.8968], ["N", 0.5091, 0.0583, 0.4382], ["Er", 0.4939, 0.3851, 0.5238], ["Er", 0.9607, 0.7879, 0.1258], ["O", 0.5991, 0.9747, 0.6741], ["Er", 0.4815, 0.5816, 0.7713], ["O", 0.2953, 0.5992, 0.1832], ["Al", 0.4012, 0.6804, 0.5418], ["N", 0.602, 0.7386, 0.7344], ["N", 0.2505, 0.1589, 0.3098], ["Al", 0.3273, 0.184, 0.1696], ["N", 0.6183, 0.3318, 0.3657], ["O", 0.3311, 0.7009, 0.6885], ["Er", 0.1132, 0.0011, 0.6727], ["N", 0.5013, 0.6761, 0.2887], ["O", 0.8738, 0.0726, 0.9217], ["O", 0.8553, 0.6394, 0.0113], ["N", 0.5053, 0.5663, 0.5656], ["N", 0.2786, 0.6386, 0.4463], ["N", 0.1178, 0.4708, 0.0304], ["Al", 0.6879, 0.8442, 0.1546], ["N", 0.0946, 0.4096, 0.5321], ["N", 0.6229, 0.0434, 0.9492], ["O", 0.2305, 0.2614, 0.0723], ["O", 0.8523, 0.244, 0.7121], ["O", 0.4947, 0.3919, 0.734], ["Er", 0.2154, 0.3399, 0.3805], ["Er", 0.7163, 0.7229, 0.8965], ["Er", 0.9497, 0.7634, 0.6685], ["Er", 0.9323, 0.4373, 0.6576], ["N", 0.4767, 0.2385, 0.1734], ["O", 0.3568, 0.8833, 0.8943], ["Al", 0.6044, 0.0817, 0.5603], ["Er", 0.6838, 0.6079, 0.2608], ["O", 0.3306, 0.0429, 0.0926], ["Al", 0.5156, 0.3745, 0.248], ["O", 0.8757, 0.4264, 0.8622], ["Al", 0.1013, 0.3396, 0.1162], ["O", 0.6989, 0.2888, 0.9349], ["O", 0.776, 0.5555, 0.4157], ["O", 0.6414, 0.536, 0.8883], ["Al", 0.1537, 0.5944, 0.125], ["Er", 0.912, 0.1806, 0.5254], ["O", 0.9137, 0.0982, 0.3549], ["Er", 0.178, 0.5688, 0.6043], ["O", 0.7735, 0.8032, 0.5475], ["N", 0.5967, 0.7595, 0.0506], ["Er", 0.9725, 0.2544, 0.8761], ["O", 0.9778, 0.2585, 0.0668], ["O", 0.0416, 0.8774, 0.8109], ["O", 0.7775, 0.7798, 0.2633], ["O", 0.4531, 0.8224, 0.5249], ["Er", 0.3243, 0.0918, 0.4879], ["O", 0.7597, 0.0668, 0.5466], ["O", 0.5793, 0.4731, 0.1417], ["O", 0.0198, 0.8939, 0.5345], ["Er", 0.1572, 0.0055, 0.2221], ["Er", 0.4586, 0.8662, 0.3465], ["Al", 0.4265, 0.2483, 0.7182], ["N", 0.1131, 0.3679, 0.7751], ["N", 0.0674, 0.3668, 0.2674], ["O", 0.7501, 0.1459, 0.1541], ["Er", 0.8683, 0.9169, 0.406], ["O", 0.7996, 0.8846, 0.773], ["O", 0.0938, 0.1666, 0.5863], ["Er", 0.4899, 0.926, 0.0275]]}, "structure_after_r2scan": {"lattice_angstrom": [[11.137, 0.176, -0.016], [0.176, 11.61, -0.443], [-0.016, -0.443, 11.31]], "sites_fractional": [["O", 0.0587, 0.6464, 0.2458], ["Er", 0.126, 0.775, 0.4007], ["O", 0.8493, 0.6217, 0.7218], ["Er", 0.6926, 0.624, 0.592], ["O", 0.824, 0.4527, 0.2162], ["O", 0.09, 0.6448, 0.7575], ["Al", 0.7641, 0.0373, 0.0463], ["Er", 0.5938, 0.1309, 0.2894], ["Er", 0.7775, 0.4385, 0.027], ["Al", 0.6939, 0.8508, 0.6829], ["Al", 0.0149, 0.9871, 0.9296], ["Al", 0.7427, 0.404, 0.4421], ["Er", 0.4707, 0.6046, 0.0703], ["N", 0.394, 0.2346, 0.8658], ["O", 0.0922, 0.0992, 0.8594], ["O", 0.7364, 0.4288, 0.6013], ["Er", 0.976, 0.5137, 0.3538], ["N", 0.2976, 0.0269, 0.6807], ["O", 0.9998, 0.8734, 0.2965], ["Er", 0.2653, 0.399, 0.904], ["O", 0.108, 0.7027, 0.0195], ["O", 0.8808, 0.3324, 0.4325], ["Er", 0.7341, 0.0772, 0.7993], ["Al", 0.1639, 0.3073, 0.6287], ["O", 0.7975, 0.8918, 0.0783], ["O", 0.2502, 0.9167, 0.3635], ["N", 0.3427, 0.5817, 0.9102], ["Er", 0.0107, 0.5562, 0.9031], ["O", 0.0261, 0.659, 0.514], ["Er", 0.4304, 0.8868, 0.7046], ["Er", 0.2278, 0.7409, 0.8678], ["Er", 0.6828, 0.3583, 0.7646], ["O", 0.5743, 0.9414, 0.213], ["Er", 0.5417, 0.215, 0.9959], ["O", 0.5838, 0.1993, 0.6601], ["O", 0.054, 0.9513, 0.0723], ["N", 0.3259, 0.2797, 0.5802], ["O", 0.3935, 0.4375, 0.335], ["Al", 0.3702, 0.593, 0.3168], ["Er", 0.8922, 0.2634, 0.2365], ["Er", 0.2834, 0.0869, 0.8973], ["N", 0.4966, 0.0542, 0.4378], ["Er", 0.4861, 0.3866, 0.5194], ["Er", 0.9582, 0.7847, 0.1288], ["O", 0.6088, 0.9781, 0.6704], ["Er", 0.48, 0.5846, 0.7704], ["O", 0.3019, 0.5985, 0.1759], ["Al", 0.4056, 0.684, 0.5397], ["N", 0.6029, 0.7448, 0.7461], ["N", 0.2476, 0.1597, 0.3075], ["Al", 0.3205, 0.1771, 0.1649], ["N", 0.6209, 0.3299, 0.3707], ["O", 0.3312, 0.7116, 0.6875], ["Er", 0.1101, 0.011, 0.6777], ["N", 0.5035, 0.6763, 0.2874], ["O", 0.8756, 0.0681, 0.9383], ["O", 0.8606, 0.6239, 0.0178], ["N", 0.5068, 0.5652, 0.5648], ["N", 0.2777, 0.6492, 0.4424], ["N", 0.1235, 0.4696, 0.0275], ["Al", 0.6796, 0.832, 0.1593], ["N", 0.0991, 0.4181, 0.5287], ["N", 0.6216, 0.0399, 0.9564], ["O", 0.2179, 0.2451, 0.0587], ["O", 0.8464, 0.2095, 0.7093], ["O", 0.4924, 0.3972, 0.7234], ["Er", 0.2184, 0.3404, 0.3733], ["Er", 0.72, 0.6987, 0.9001], ["Er", 0.9547, 0.7713, 0.678], ["Er", 0.934, 0.4529, 0.6566], ["N", 0.4725, 0.2364, 0.1783], ["O", 0.3532, 0.8891, 0.8858], ["Al", 0.6051, 0.0745, 0.5542], ["Er", 0.6864, 0.6024, 0.2682], ["O", 0.3534, 0.0491, 0.0729], ["Al", 0.5203, 0.3723, 0.2486], ["O", 0.87, 0.4244, 0.8436], ["Al", 0.0951, 0.3439, 0.1042], ["O", 0.7043, 0.2775, 0.9275], ["O", 0.7778, 0.5525, 0.4256], ["O", 0.6377, 0.5298, 0.8888], ["Al", 0.1561, 0.597, 0.1221], ["Er", 0.912, 0.1732, 0.5115], ["O", 0.963, 0.1143, 0.3346], ["Er", 0.181, 0.5804, 0.5945], ["O", 0.7715, 0.7927, 0.5531], ["N", 0.5922, 0.7482, 0.0475], ["Er", 0.9676, 0.2536, 0.8609], ["O", 0.9476, 0.2963, 0.0506], ["O", 0.0636, 0.8792, 0.8153], ["O", 0.7717, 0.7713, 0.2685], ["O", 0.4642, 0.8189, 0.5242], ["Er", 0.3105, 0.0934, 0.4861], ["O", 0.7541, 0.0582, 0.488], ["O", 0.5849, 0.4618, 0.1402], ["O", 0.0094, 0.8993, 0.5431], ["Er", 0.1141, 0.0201, 0.253], ["Er", 0.4477, 0.8673, 0.35], ["Al", 0.4307, 0.2523, 0.7119], ["N", 0.1066, 0.3709, 0.7753], ["N", 0.0689, 0.3681, 0.2604], ["O", 0.7524, 0.1379, 0.1701], ["Er", 0.8485, 0.8954, 0.4196], ["O", 0.8149, 0.8967, 0.7699], ["O", 0.0919, 0.1692, 0.5865], ["Er", 0.4916, 0.9207, 0.0193]]}, "run_times": ["r²SCAN and HSE06 on the channel in our DFT code, 2 runs (3 to 12 atoms): 24 to 45 s each on 16 vCPUs (AMD EPYC, Intel Xeon).", "melt, quench and vibrations of the glass with PET-MAD, 6 runs (106 atoms): 1,478 to 2,058 s each on 4 vCPUs (AMD EPYC).", "r²SCAN relaxation of the glass in our DFT code, 6 runs (106 atoms): 102 to 420 s each on 16 vCPUs (AMD EPYC).", "levels of the glass in our DFT code, once with HSE06 and twice with dielectric-dependent PBE0, 6 runs (106 atoms): 199 to 638 s each on 16 vCPUs (AMD EPYC, Intel Xeon).", "melt and quench of the film with PET-MAD, 16 runs (143 atoms): 1,095 to 1,635 s each on 4 vCPUs (AMD EPYC, Intel Xeon).", "relaxation of the sheet on the film with PET-MAD and D3, 16 runs (179 atoms): 256 to 771 s each on 4 vCPUs (AMD EPYC, Intel Xeon).", "r²SCAN+rVV10 relaxation of the stack in our DFT code, 16 runs (179 atoms): 114 to 290 s each on 16 vCPUs (AMD EPYC, Intel Xeon)."]}